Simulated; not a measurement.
{"molecule": "ZrH", "what": "How zirconium monohydride ionises, takes up an electron and breaks into ions, in the gas", "formula": "HZr", "about": "Each species is calculated as one molecule in vacuum, in its lowest form found. Molecules are chosen to fill series, and some have never been made.", "series": ["The ions of MH, in the gas", "The ions of ZrX, in the gas", "The ions of ZrHₙ, in the gas", "The ions of ZrHFₙ, in the gas", "The ions of ZrHClₙ, in the gas", "Ions by the loss of H from MH, in the gas", "Ions by the loss of X from ZrX, in the gas", "Ions by the loss of H from ZrHₙ, in the gas", "Ions by the loss of H from ZrHFₙ, in the gas", "Ions by the loss of H from ZrHClₙ, in the gas"], "method": {"program": "PySCF 2.15.1, with density fitting. Our own code converges most of its orbitals, by direct minimisation, moves the atoms, and does some of its sums in a faster order.", "structures": "Relaxed in ωB97X-D3(BJ) and def2-TZVP (def2-SVP on C and H past 12 atoms), with core potentials beyond Kr, and with diffuse s and p functions for an anion. Differences of its forces gave the harmonic vibrations. Hirshfeld's charges and spins rest on spherical, spin-restricted Hartree–Fock atoms in their ground configurations, with fractional fillings.", "search": "A neutral's shapes, conformers and spins were searched with the learned potential OrbMol-v2, and then with DFT. Each ion was relaxed in its likely spins, first in def2-SVP, from the neutral's structure, from forms that the potential proposed and, with up to 8 atoms, from stretched and bent ones. It's the lowest form that any start reached, even if its bonds changed. Other isomers weren't searched for, and may lie lower.", "energies": "Differences of single points on those structures, with all electrons and scalar relativity (X2C), in x2c-TZVPPall with diffuse s, p and d functions (on H, x2c-TZVPall with a diffuse s). Each electronic state is the lowest found in ωB97X-D3(BJ), and the other methods start from it. Open shells are unrestricted, and so is a singlet where that was found to lower it. The main method is ωB97M-V, whose VV10 term is added after convergence, and B2GP-PLYP is a double hybrid. Each species has the spin that is lowest in ωB97M-V, unless all three other functionals put another lower. PBE0, and r²SCAN more so, tend to spread a hole or an extra electron too widely, which makes such ions too stable. An anion counts only if it holds its electron, in ωB97M-V and at its own structure, since the energy of one that doesn't depends on the basis.", "CCSD(T)": "On BHandHLYP's determinant of the same state, in x2c-QZVPPall with diffuse s to f functions (on H, x2c-TZVPPall with diffuse s and p). The empty orbitals are cut to the natural ones with fillings over about 10⁻⁴, and MP2 adds the rest. The valence is correlated, with the outer core of groups 1 to 12 and the filled d shell of groups 13 and 14. It isn't extrapolated to a complete basis.", "shared_terms": "Every method's value includes the same spin–orbit shift, from two-component X2C with Boettger's screening, in a split-valence basis, with 30% exact and 70% non-collinear Slater exchange, whose spin part is scaled where a transition metal's spin would otherwise change. In tests that scaling itself lowered a state by up to 0.14 eV (2% of an ionisation energy), and which states had it isn't recorded. The shift can also miss much of a degenerate level's lowering, which matters most in small radicals of heavy metals. Adiabatic values and thresholds are for 0 K, with the same unscaled zero-point energies. Vertical ones have none. An affinity is positive where the anion lies below the neutral.", "neutrals_whose_search_was_refined_in_PBE0-D3(BJ)_in_dft": ["ZrH"]}, "checks_against_measurements": ["On 24 measured vertical ionisation energies of transition metals' compounds (d⁰ and d¹⁰ halides and oxides, metallocenes and two carbonyls), ωB97M-V is off by a mean of 0.22 eV (2.3%), which passes the limit of 5% that was set beforehand, as do its trends. It had no case like this one, so this counts as unchecked.", "On 23 measured adiabatic ionisation energies of transition metals' compounds (small oxides, carbonyls, Cp compounds and three monofluorides), ωB97M-V is off by a mean of 0.22 eV (2.9%), which passes the limit of 5% that was set beforehand, as do its trends. It had no case like this one, so this counts as unchecked.", "On 36 measured adiabatic electron affinities of transition metals' compounds (mostly oxides and carbonyls, with only two halides), ωB97M-V is off by a mean of 0.20 eV (9.8%), which passes the limit of 12% that was set beforehand, as do its trends. Its mean signed error is -5.6%, and its largest is 0.82 eV. Its differences between related molecules are 32% off, and 71 of the 72 that are clearly not zero have the right sign. The other methods' mean errors are PBE0-D3(BJ) 9.5% on 36, r²SCAN-D4 10.7% on 36, B2GP-PLYP-D3(BJ) 18.5% on 36, CCSD(T) 4.9% on 30.", "On 14 measured vertical detachment energies (two thirds of them of metal halides' closed-shell anions), ωB97M-V is off by a mean of 0.13 eV (2.7%), but that is too few to judge. It gave no value for 1 more. Its mean signed error is -2.0%, and its largest is 0.22 eV. Its differences between related molecules are 17% off, and 5 of the 5 that are clearly not zero have the right sign. The other methods' mean errors are PBE0-D3(BJ) 11.1% on 14, r²SCAN-D4 15.0% on 14, B2GP-PLYP-D3(BJ) 5.4% on 14, CCSD(T) 1.2% on 14.", "On 16 measured thresholds of dissociative ionisation (of halomethanes, three hydrides and three carbonyls), ωB97M-V is off by a mean of 0.25 eV (2.1%), which passes the limit of 3% that was set beforehand, as do its trends. It had no case like this one, so this counts as unchecked.", "Vertical affinities and the other thresholds have no check of their own."], "check_of_the_search": "120 of these molecules, of up to 25 atoms, were drawn at random and calculated again from other starts, with twice the search. Of 63 main-group ones, 59 kept their ionisation energies and adiabatic affinity within 0.05 eV (about 0.5% of an ionisation energy), and in 1 a value changed by over 0.2 eV or only one search found the ion. Of 57 with a transition metal, 54 kept their ionisation energies and adiabatic affinity within 0.05 eV (about 0.5% of an ionisation energy), and in none a value changed by over 0.2 eV or only one search found the ion.", "check_in_a_second_code": "Psi4 1.11 repeated ωB97M-V's single points for 56 small molecules drawn at random, from its own first guess and with no search for the electronic state. Of 99 adiabatic ionisation energies and affinities, 88 agree within 0.02 eV (about 0.2% of an ionisation energy, or 1% of an affinity), and 9 differ by over 0.1 eV. In 8 of those Psi4's total energies are the higher, as they would be if it stopped in a higher state. The median difference is 0.3 meV. ", "doubts": ["One determinant may give only part of the spin–orbit lowering of the free Zr, so thresholds that produce it may be too high.", "One determinant may give only part of the spin–orbit lowering of the free Zr⁺, so thresholds that produce it may be too high.", "One determinant may give only part of the spin–orbit lowering of the free Zr⁻, so thresholds that produce it may be too high.", "Some of these results are doubtful; see the notes after them."], "ionisation": {"vertical_ionisation_energy": {"eV": {"ωB97M-V": 6.43, "PBE0-D3(BJ)": 6.67, "r²SCAN-D4": 6.81, "B2GP-PLYP-D3(BJ)": 6.52, "CCSD(T)": 6.56}, "agreement": "They agree on its sign, and span 0.38 eV (6% of ωB97M-V's).", "of_which_eV": {"spin–orbit": 0.0}}, "adiabatic_ionisation_energy": {"eV": {"ωB97M-V": 6.42, "PBE0-D3(BJ)": 6.66, "r²SCAN-D4": 6.8, "B2GP-PLYP-D3(BJ)": 6.51, "CCSD(T)": 6.56}, "agreement": "They agree on its sign, and span 0.38 eV (6% of ωB97M-V's).", "of_which_eV": {"zero-point": 0.01, "spin–orbit": 0.0}}, "the_ion's_relaxation_from_the_neutral's_structure_in_ωB97M-V_eV": -0.02, "the_orbital_that_is_emptied_in_ωB97M-V": {"percent_on": {"Zr 5s": 73, "Zr 4d": 22, "beyond the free atoms' filled and partly filled shells": 4}, "rms_radius_Å": 2.0, "without_that_electron_it_is_a": "triplet"}}, "attachment": {"vertical_electron_affinity": {"eV": {"ωB97M-V": 0.73, "PBE0-D3(BJ)": 0.6, "r²SCAN-D4": 0.59, "B2GP-PLYP-D3(BJ)": 0.67, "CCSD(T)": 0.92}, "agreement": "They agree on its sign, and span 0.33 eV (45% of ωB97M-V's).", "of_which_eV": {"spin–orbit": 0.01}}, "adiabatic_electron_affinity": {"eV": {"ωB97M-V": 0.76, "PBE0-D3(BJ)": 0.62, "r²SCAN-D4": 0.61, "B2GP-PLYP-D3(BJ)": 0.69, "CCSD(T)": 0.94}, "agreement": "They agree on its sign, and span 0.33 eV (43% of ωB97M-V's).", "of_which_eV": {"zero-point": 0.02, "spin–orbit": 0.01}}, "anion's_vertical_detachment_energy": {"eV": {"ωB97M-V": 0.77, "PBE0-D3(BJ)": 0.64, "r²SCAN-D4": 0.63, "B2GP-PLYP-D3(BJ)": 0.71, "CCSD(T)": 0.96}, "agreement": "They agree on its sign, and span 0.33 eV (43% of ωB97M-V's).", "of_which_eV": {"spin–orbit": 0.01}}, "the_ion's_relaxation_from_the_neutral's_structure_in_ωB97M-V_eV": -0.01, "the_extra_electron's_orbital_in_the_relaxed_anion_in_ωB97M-V": {"percent_on": {"Zr 5s": 70, "Zr 4d": 7, "H 1s": 6, "beyond the free atoms' filled and partly filled shells": 18}, "rms_radius_Å": 2.8, "without_that_electron_it_is_a": "quartet"}}, "breaking": {"a_threshold_is": "The least energy that an electron has to bring, for two parts at rest in their lowest forms. An ion can appear later than that, since no barrier or rate of breaking is calculated, and attachment happens only at the molecule's resonances, which aren't calculated either. A negative threshold means that the step gives out energy. To break a bond into neutrals or an ion pair, an electron usually has to excite the molecule first, which can take several eV more than the energy given. Only the breaks that are listed were calculated, and another, such as one within a ligand or the loss of H2 or HX, may need less.", "breaks": [{"parts": [{"species": "Zr", "name": "zirconium atom", "spins": {"Zr": "triplet", "Zr⁺": "quartet", "Zr⁻": "quartet"}, "in_ωB97M-V_eV": {"adiabatic ionisation energy": 6.56, "adiabatic electron affinity": 0.29}}, {"species": "H", "name": "hydrogen atom", "spins": {"H": "doublet", "H⁺": "singlet", "H⁻": "singlet"}, "in_ωB97M-V_eV": {"adiabatic ionisation energy": 13.45, "adiabatic electron affinity": 0.76}}], "thresholds": [{"bond dissociation energy at 0 K": "ZrH → Zr + H", "eV": {"ωB97M-V": 2.5, "PBE0-D3(BJ)": 2.81, "r²SCAN-D4": 2.89, "B2GP-PLYP-D3(BJ)": 2.38, "CCSD(T)": 2.35}, "agreement": "They agree on its sign, and span 0.54 eV (22% of ωB97M-V's).", "of_which_eV": {"zero-point": -0.1, "spin–orbit": -0.04}}, {"dissociative ionisation": "e⁻ + ZrH → Zr⁺ + H + 2 e⁻", "eV": {"ωB97M-V": 9.06, "PBE0-D3(BJ)": 9.13, "r²SCAN-D4": 9.25, "B2GP-PLYP-D3(BJ)": 8.9, "CCSD(T)": 8.98}, "agreement": "They agree on its sign, and span 0.35 eV (4% of ωB97M-V's).", "of_which_eV": {"zero-point": -0.1, "spin–orbit": 0.0}, "dissociation_energy_of_ZrH⁺_into_these_in_ωB97M-V_eV": 2.64}, {"dissociative ionisation": "e⁻ + ZrH → Zr + H⁺ + 2 e⁻", "eV": {"ωB97M-V": 15.95, "PBE0-D3(BJ)": 16.45, "r²SCAN-D4": 16.5, "B2GP-PLYP-D3(BJ)": 15.96, "CCSD(T)": 15.95}, "agreement": "They agree on its sign, and span 0.55 eV (3% of ωB97M-V's).", "of_which_eV": {"zero-point": -0.1, "spin–orbit": -0.04}, "dissociation_energy_of_ZrH⁺_into_these_in_ωB97M-V_eV": 9.53}, {"dissociative attachment": "e⁻ + ZrH → Zr⁻ + H", "eV": {"ωB97M-V": 2.21, "PBE0-D3(BJ)": 2.21, "r²SCAN-D4": 2.22, "B2GP-PLYP-D3(BJ)": 2.19, "CCSD(T)": 2.04}, "agreement": "They agree on its sign, and span 0.18 eV (8% of ωB97M-V's).", "of_which_eV": {"zero-point": -0.1, "spin–orbit": 0.0}, "dissociation_energy_of_ZrH⁻_into_these_in_ωB97M-V_eV": 2.97}, {"dissociative attachment": "e⁻ + ZrH → Zr + H⁻", "eV": {"ωB97M-V": 1.74, "PBE0-D3(BJ)": 2.23, "r²SCAN-D4": 2.21, "B2GP-PLYP-D3(BJ)": 1.88, "CCSD(T)": 1.63}, "agreement": "They agree on its sign, and span 0.60 eV (34% of ωB97M-V's).", "of_which_eV": {"zero-point": -0.1, "spin–orbit": -0.04}, "dissociation_energy_of_ZrH⁻_into_these_in_ωB97M-V_eV": 2.5}, {"ion pair": "e⁻ + ZrH → Zr⁺ + H⁻ + e⁻", "eV": {"ωB97M-V": 8.3, "PBE0-D3(BJ)": 8.55, "r²SCAN-D4": 8.57, "B2GP-PLYP-D3(BJ)": 8.4, "CCSD(T)": 8.26}, "agreement": "They agree on its sign, and span 0.31 eV (4% of ωB97M-V's).", "of_which_eV": {"zero-point": -0.1, "spin–orbit": 0.0}}]}], "notes": ["In ωB97M-V the lowest dissociative ionisation here is e⁻ + ZrH → Zr⁺ + H + 2 e⁻, at 9.06 eV. It's the lowest in the other methods too.", "In ωB97M-V the lowest dissociative attachment here is e⁻ + ZrH → Zr + H⁻, at 1.74 eV. Another is lower in PBE0-D3(BJ)."]}, "structures": [{"species": "ZrH", "spin": "quartet", "⟨S²⟩_in_ωB97M-V": 3.75, "spins_relaxed": ["doublet", "quartet"], "electronic_energies_of_other_low_spins_over_this_one_eV": {"doublet": {"ωB97M-V": 0.07, "PBE0-D3(BJ)": 0.23, "r²SCAN-D4": 0.24, "B2GP-PLYP-D3(BJ)": 0.09, "note": "This is a mixture of spins (⟨S²⟩ is 1.22 in ωB97M-V), so the pure doublet's gap may differ much."}}, "in_ωB97X-D3(BJ)": {"parts": [{"part": "Zr", "count": 1, "Hirshfeld_charge_e": 0.22, "Hirshfeld_spin": 2.96}, {"part": "H", "count": 1, "distances_Å": {"Zr–H": 1.877}, "Hirshfeld_charge_e": -0.22, "Hirshfeld_spin": 0.04}], "zero_point_energy_eV": 0.097, "harmonic_wavenumbers_cm⁻¹": "1557", "atoms_Å": "Zr 0.000 0.000 0.000; H -1.009 -1.559 -0.275"}}, {"species": "ZrH⁺", "spin": "triplet", "⟨S²⟩_in_ωB97M-V": 2.0, "spins_relaxed": ["singlet", "triplet", "quintet"], "electronic_energies_of_other_low_spins_over_this_one_eV": {"singlet": {"ωB97M-V": 0.22, "PBE0-D3(BJ)": 0.24, "r²SCAN-D4": 0.21, "B2GP-PLYP-D3(BJ)": 0.16, "note": "This is a mixture of spins (⟨S²⟩ is 1.00 in ωB97M-V), so the pure singlet's gap may differ much. It's probably about twice as large."}}, "starts_relaxed": {"by DFT": 9}, "in_ωB97X-D3(BJ)": {"parts": [{"part": "Zr", "count": 1, "Hirshfeld_charge_e": 1.15, "Hirshfeld_spin": 1.98}, {"part": "H", "count": 1, "distances_Å": {"Zr–H": 1.815}, "Hirshfeld_charge_e": -0.15, "Hirshfeld_spin": 0.02}], "zero_point_energy_eV": 0.108, "harmonic_wavenumbers_cm⁻¹": "1750", "atoms_Å": "Zr 0.000 0.000 0.000; H -0.980 -1.499 -0.297"}}, {"species": "ZrH⁻", "spin": "triplet", "⟨S²⟩_in_ωB97M-V": 2.04, "spins_relaxed": ["singlet", "triplet", "quintet"], "electronic_energies_of_other_low_spins_over_this_one_eV": {"singlet": {"ωB97M-V": 0.29, "PBE0-D3(BJ)": 0.3, "r²SCAN-D4": 0.27, "B2GP-PLYP-D3(BJ)": 0.34, "note": "This is a mixture of spins (⟨S²⟩ is 1.02 in ωB97M-V), so the pure singlet's gap may differ much. It's probably about twice as large."}}, "starts_relaxed": {"by DFT": 12}, "in_ωB97X-D3(BJ)": {"parts": [{"part": "Zr", "count": 1, "Hirshfeld_charge_e": -0.71, "Hirshfeld_spin": 1.98}, {"part": "H", "count": 1, "distances_Å": {"Zr–H": 1.957}, "Hirshfeld_charge_e": -0.29, "Hirshfeld_spin": 0.02}], "zero_point_energy_eV": 0.08, "harmonic_wavenumbers_cm⁻¹": "1295", "atoms_Å": "Zr 0.000 0.000 0.000; H -1.010 -1.650 -0.292"}}], "notes_on_the_results": {"doubts": ["The doublet of ZrH lies too close to its quartet to be sure of its spin.", "In the reference determinant of B2GP-PLYP-D3(BJ), ZrH⁻ is a mixture of spins (⟨S²⟩ is 2.27, against 2.00 for a pure triplet), which makes B2GP-PLYP-D3(BJ) less sure.", "In the reference determinant of B2GP-PLYP-D3(BJ), ZrH⁻ at the neutral's structure is a mixture of spins (⟨S²⟩ is 2.27, against 2.00 for a pure triplet), which makes B2GP-PLYP-D3(BJ) less sure."]}, "run_times": ["ωB97X-D3(BJ) relaxations of a neutral species, with its vibrations, and its single points in four functionals and with spin–orbit coupling, and its ions at that structure, its Hartree–Fock orbitals and its dipole in small fields, in PySCF, 3 runs (1 to 2 atoms): 6 to 139 s each on 4 vCPUs (AMD EPYC).", "CCSD(T) in a quadruple-zeta basis, in PySCF, 9 runs (1 to 2 atoms): 4 to 41 s each on 4 vCPUs (AMD EPYC, Intel Xeon).", "ωB97X-D3(BJ) relaxations of a cation, with its vibrations, and its single points in four functionals and with spin–orbit coupling, in PySCF, 3 runs (1 to 2 atoms): 4 to 94 s each on 4 vCPUs (AMD EPYC, Intel Xeon).", "ωB97X-D3(BJ) relaxations of an anion, with its vibrations, and its single points in four functionals and with spin–orbit coupling, in PySCF, 3 runs (1 to 2 atoms): 4 to 186 s each on 4 vCPUs (AMD EPYC)."]}